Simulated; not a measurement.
{"formula": "GdAg2O4", "space_group": "C2/c", "property": "Mössbauer parameters", "of": {"nucleus": "155Gd"}, "method": {"name": "r²SCAN", "program": "dft", "known_error": "In our tests its isomer shifts missed 17 measured ones by 0.02 mm/s on average, of a range of 0.7."}, "notes": ["The parameters are for atoms at rest. Velocities are for the γ ray of 86.5 keV. The coupling is eQVzz, for the ground level's tabulated quadrupole moment Q of +1270 mb (Stone, IAEA, INDC(NDS)-0833, 2021).", "The isomer shift is against a source in SmPd₃, from the density at the nucleus by a straight line that is fitted to the measured shifts of 17 sites. Thirteen of those sites are in closely related silicides, and none is in an oxide. In our tests on three metals, Vzz was 0.4 to 1.6 times the measured one.", "Spin–orbit coupling is left out, which can move the gradients at and beside Gd. In our tests it moved some heavy elements' by next to nothing, and Bi's in Bi₂Se₃ by over half.", "The gradients are those of the magnetic state, whose order, uneven filling of the orbitals or slight distortion can give a site a gradient or an asymmetry that the structure's symmetry forbids.", "The remaining notes are on the crystal's structure and ground state.", "r²SCAN can choose the wrong magnetic order, or give one to a crystal that really has none."], "caution": "The crystal's structure or ground state is in some doubt; see the notes after the results.", "structure": {"cell": {"a": 8.245, "b": 10.126, "c": 5.911, "beta": 133.16}, "sites": [["Ag", "4a", 0, 0, 0], ["Ag", "4c", 0.25, 0.25, 0], ["Gd", "4e", 0, 0.3753, 0.25], ["O", "8f", 0.1663, 0.1832, 0.2274], ["O", "8f", 0.1882, 0.4282, 0.0812]], "relaxed_in": "r²SCAN", "starting_structure": "a guess, made by putting other elements into another crystal's structure, and relaxing or resizing it with learned potentials"}, "values": {"sites": {"Gd": {"isomer_shift_mm_per_s": 0.54, "quadrupole_coupling_mm_per_s": 1.04, "Vzz_1e21_V_per_m2": 2.37, "asymmetry": 0.05, "Vzz_axis": "at 84° to its shortest bond (to O)"}}}, "ground_state": {"method": "r²SCAN", "program": "dft", "energy_above_hull_meV_per_atom": 0, "magnetic_order": "antiferromagnetic", "kind_of_order_is_decided_in_this_method": false}, "notes_on_the_results": {"notes": ["No hyperfine field is given, since in our tests at Eu and Gd its contact part was 3 to 8 times the whole measured field.", "The remaining notes are on the crystal's structure and ground state.", "The magnetic order is undecided, since the lowest states are too close to rank with confidence.", "The gap depends on the order: in r²SCAN and on the same k-points, another state, with a net moment of 7.0 μB per formula unit, has a gap that is 0.08 eV narrower.", "Without a U, the gap in r²SCAN of a compound with moments on an open d shell can be several times too narrow."]}, "run_times": {"this_property": ["r²SCAN single point with electric field gradients (28 atoms, 112 k-points, spin-polarised): 1.8 min on 16 vCPUs (AMD EPYC)."]}}